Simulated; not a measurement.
{"formula": "Ba3CeHf2O9", "space_group": "P-3m1", "property": "spin–orbit splittings at the band edges", "method": {"name": "r²SCAN with spin–orbit coupling", "program": "dft", "known_error": "In our tests on 11 semiconductors with no atom heavier than tellurium, r²SCAN's split-off energies were typically 5% under the measured ones (in Carrier and Wei, arXiv:cond-mat/0403409), while its gaps are usually too narrow, and its spin splittings have had only one test against measurement (Sakano et al., arXiv:1205.3005)."}, "notes": ["The bands, and so the gap, were made self-consistent with spin–orbit coupling, with no atom moved.", "The crystal has an inversion, which with time reversal keeps every level twofold, so no band's spins are split.", "The remaining notes are on the crystal's structure and ground state.", "The gap in r²SCAN is typically 20 to 30% too narrow, by our tests."], "values": {"r²SCAN_gap_without_the_coupling_eV": 2.64, "r²SCAN_gap_with_the_coupling_eV": 2.58, "valence_top_at": "K", "conduction_bottom_at": "A", "valence_spin_splitting_meV": 0, "valence_spin_splitting_coefficient_α_eV_Å": 0, "conduction_spin_splitting_meV": 0, "conduction_spin_splitting_coefficient_α_eV_Å": 0}, "structure": {"cell": {"a": 6.025, "c": 7.403}, "sites": [["Ba", "1a", 0, 0, 0], ["Ba", "2d", "1/3", "2/3", 0.3306], ["Ce", "1b", 0, 0, 0.5], ["Hf", "2d", "1/3", "2/3", 0.8414], ["O", "3e", 0.5, 0, 0], ["O", "6i", 0.1726, 0.8274, 0.6765]], "relaxed_in": "r²SCAN", "starting_structure": "a calculated one from the Alexandria database"}, "ground_state": {"method": "r²SCAN", "program": "dft", "energy_above_hull_meV_per_atom": 20, "magnetic_order": "none"}, "notes_on_the_results": {"notes": ["Without the coupling, neither edge is a threefold level that lies clear of the other bands, so no split-off energy is given."]}, "run_times": {"this_property": ["r²SCAN+SOC single point with band energies (15 atoms, 36 k-points, with a search for the band edges over many further k-points): 15 s on 16 vCPUs (AMD EPYC)."]}}